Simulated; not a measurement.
{"formula": "SrAu4Al2", "space_group": "I4/mmm", "property": "relaxed structure and formation energy", "method": {"name": "r²SCAN", "program": "our DFT code", "known_error": "On alloys and other crystals with few anions or none in our tests, it missed measured formation enthalpies by 0.05 eV per atom and volumes by 1.5% on average. Its competing phases and elements may have used any of our builds. Put on one zero, their energies agreed within 0.13 meV per atom in nine of ten, but about one magnetic run in fifty ended in another state."}, "notes": ["A learned potential took the relaxation's first steps, and DFT finished it. No distortion of lower symmetry was looked for, except any that an order of spins or orbitals brings, so the crystal may be unstable against one.", "The values with spin–orbit coupling rest on a further run, with no atom moved. All the others leave it out. In our tests on six compounds, our DFT code and VASP differed by 0.01 eV per atom on average in the coupling's effect on the formation energy.", "The hull is built from a list of measured and predicted phases of these elements, in the same method. Most of those were relaxed by a learned potential and then loosely by DFT, which in a few left the potential's cell as it was.", "In our tests the cohesive energies of 22 transition metals missed by 0.4 eV per atom on average, and a compound carries its elements' errors in proportion.", "The states at the Fermi level are averaged over about 0.1 eV.", "The formation energy is relative to fcc Sr (ferromagnetic in r²SCAN, unlike the real metal; the moments lower that metal by about 8 meV per Sr atom), fcc Au and fcc Al.", "Our list of phases has no other structure of this formula, so none was compared."], "structure": {"cell": {"a": 6.971, "c": 5.487}, "sites": [["Sr", "2a", 0, 0, 0], ["Au", "8h", 0.3, 0.3, 0], ["Al", "4d", 0, 0.5, 0.25]], "relaxed_in": "r²SCAN", "before_relaxation": {"source": "a calculated one from the Alexandria database", "space_group": "I4/mmm", "cell": {"a": 7.047, "c": 5.532}, "sites": [["Sr", "2a", 0, 0, 0], ["Au", "8h", 0.3004, 0.3004, 0], ["Al", "4d", 0, 0.5, 0.25]]}}, "values": {"formation_energy_eV_per_atom": -0.554, "energy_above_hull_meV_per_atom": 67, "cohesive_energy_eV_per_atom": 3.79, "band_gap_eV": 0.0, "states_at_fermi_level_per_eV_per_atom": 0.31, "unenhanced_sommerfeld_coefficient_mJ_per_K2_per_mol_of_atoms": 0.73, "density_g_per_cm3": 11.58, "volume_Å3_per_atom": 19.05, "magnetic_order": "none", "formation_energy_with_spin_orbit_eV_per_atom": -0.569, "band_gap_with_spin_orbit_eV": 0.0, "states_at_fermi_level_with_spin_orbit_per_eV_per_atom": 0.31, "dimensions_of_bonding": 3, "is_polar": false, "nearest_neighbours_Å": {"Al–Al": 2.74, "Au–Au": 2.79, "Sr–Au": 2.96}, "neighbours": {"Sr": "12 Au (4 at 2.96 and 8 at 3.38 Å)", "Au": "4 Au (2 at 2.79 and 2 at 2.92 Å), 4 Al at 2.86 Å and 3 Sr (1 at 2.96 and 2 at 3.38 Å)", "Al": "2 Al at 2.74 Å and 8 Au at 2.86 Å"}, "shortest_distances_of_other_pairs_Å": {"Sr–Al": 3.75}, "lowest_mixture_of_other_formulas": [{"formula": "Sr2Au6Al3", "space_group": "R-3c", "share_of_atoms": 0.72, "formation_energy_eV_per_atom": -0.702, "structure_is_by_analogy": true}, {"formula": "Au7Al4", "space_group": "P2_1/m", "share_of_atoms": 0.196, "formation_energy_eV_per_atom": -0.349, "structure_is_from": "our own calculations"}, {"formula": "Sr2Au9Al3", "space_group": "C2/c", "share_of_atoms": 0.083, "formation_energy_eV_per_atom": -0.571, "structure_is_from": "Alexandria"}], "energy_above_that_mixture_meV_per_atom": 67}, "notes_on_the_results": {"notes": ["No lower state came from starting with parallel or opposed spins."]}, "run_times": {"relaxation_and_ground_state": ["The learned potential PET-MAD, first guess at the structure, which DFT may not use (7 atoms): 21 s on 4 vCPUs (Intel Xeon).", "Our DFT code, r²SCAN single point, 10 runs: from 9 s (7 atoms, 256 k-points, spin-polarised, light settings) to 34 s (14 atoms, 128 k-points, spin-polarised, light settings) on 4 vCPUs (Intel Xeon), summing to 3.0 min.", "Our DFT code, r²SCAN single point (14 atoms, 128 k-points, spin-polarised, light settings): 9 s on 16 vCPUs (AMD EPYC).", "Our DFT code, r²SCAN relaxation (7 atoms, 7×7×7 k-mesh, 6 steps): 24 s on 4 vCPUs (Intel Xeon).", "Our DFT code, r²SCAN single point with band energies (7 atoms, 7×7×7 k-mesh, bands at 150 k-points): 31 s on 4 vCPUs (Intel Xeon).", "Our DFT code, r²SCAN single point with density of states (7 atoms, 6×6×6 k-mesh, 12×12×12 k-mesh for the density of states): 23 s on 4 vCPUs (Intel Xeon).", "Our DFT code, r²SCAN+SOC single point with density of states (7 atoms, 6×6×6 k-mesh, 12×12×12 k-mesh for the density of states): 18 s on 16 vCPUs (Intel Xeon).", "Together these used 26 vCPU-minutes."]}}